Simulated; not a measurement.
{"formula": "LaMg2Pd2Sn2", "space_group": "R-3m", "property": "orbital make-up of the electronic states", "method": {"name": "r²SCAN, with Löwdin's projections of the states", "program": "our DFT code", "known_error": "In our tests on 61 crystals, our DFT code and VASP agreed within 0.05 eV on a centre and 1 point on a share nine times in ten, but another choice of orbitals often changes a share by 10 to 60% of itself, and typically moves a centre by 0.1 eV, or by 0.3 for an early metal's d and 0.7 for a metal's p."}, "notes": ["Our DFT code projects the states on free atoms' orbitals, made orthogonal by Löwdin's method, and our own script averages over energy, so counts and shares are approximate.", "A shell's centre is the mean energy of the middle 80% of its filled states, over all its element's atoms, and its marks are the means around their 10% and 90% points. Its count includes its share of the bonds, so a formally empty shell has one too.", "Energies are from the Fermi level, and states are counted down to −12 eV, or −17 for La 5d, Sn 5s and Sn 5p. A shell may have gaps between its marks, so its centre is a mean and needn't be a level. Weight in a distant band can pull a mark far out, and the centre too.", "Densities of states are of both spins, and are converged to about 5%, except beside narrow peaks and in dips. Those at the Fermi level are averaged over about 0.1 eV, so beside a steep edge they take in its tail.", "The rest of the states lies in shells that aren't named, such as most elements' outer s, or in no orbital, as between the atoms. Most metals' empty p shells aren't projected on, so their neighbours' counts and shares take in part of that weight.", "The d shell of La is wide enough to take in part of the neighbours' states, so its weight in the filled states and at the Fermi level can be too high.", "The f shell of La is empty in the free atom, so its count is mixed in from other states, and its weight in the filled states and at the Fermi level depends much on the projection.", "These states are calculated without spin–orbit coupling, which would split Sn 5p."], "values": {"filled_shells": {"La 5d": {"electrons_per_atom": 2.1, "centre_eV": -2.02, "lower_mark_eV": -6.4, "upper_mark_eV": -0.4}, "La 4f": {"electrons_per_atom": 0.1, "centre_eV": -1.25, "lower_mark_eV": -4.2, "upper_mark_eV": -0.1}, "Pd 4d": {"electrons_per_atom": 9.5, "centre_eV": -2.98, "lower_mark_eV": -4.2, "upper_mark_eV": -1.7}, "Sn 5s": {"electrons_per_atom": 1.5, "centre_eV": -7.56, "lower_mark_eV": -8.6, "upper_mark_eV": -3.1}, "Sn 5p": {"electrons_per_atom": 3.3, "centre_eV": -2.41, "lower_mark_eV": -4.6, "upper_mark_eV": -0.4}}, "states_at_the_fermi_level_per_eV_per_atom": 0.45, "mean_states_per_eV_per_atom_in_ranges_from_the_fermi_level": {"−1.5 to 0 eV": 0.54, "−0.3 to 0 eV": 0.44, "0 to 0.3 eV": 0.42, "0 to 1.5 eV": 0.29}, "shares_at_the_fermi_level_percent": {"Sn 5p": 39, "La 5d": 24, "Pd 4d": 16, "La 4f": 3, "Sn 5s": 1, "the rest": 17}, "states_at_the_fermi_level_per_eV_per_atom_of_its_element": {"La 5d": 0.75, "La 4f": 0.1, "Pd 4d": 0.25, "Sn 5s": 0.021, "Sn 5p": 0.61}}, "structure": {"cell": {"a": 4.558, "c": 25.698}, "sites": [["La", "3a", 0, 0, 0], ["Mg", "6c", 0, 0, 0.1383], ["Pd", "6c", 0, 0, 0.4386], ["Sn", "6c", 0, 0, 0.2551]], "relaxed_in": "r²SCAN", "starting_structure": "a calculated one from the Alexandria database"}, "ground_state": {"method": "r²SCAN", "program": "our DFT code", "energy_above_hull_meV_per_atom": 39, "magnetic_order": "none"}, "notes_on_the_results": {"notes": ["Within 1.5 eV of the Fermi level the density of states, per eV and atom and averaged over about 0.1 eV, is highest (0.70) at −0.80 eV. Within 1.5 eV of the Fermi level it is lowest (0.12) at +1.40 eV."]}, "run_times": {"this_property": ["Our DFT code, r²SCAN single point with density of states (7 atoms, 9×9×9 k-mesh, 17×17×17 k-mesh for the density of states): 24 s on 16 vCPUs (AMD EPYC)."]}}